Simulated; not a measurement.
{"formula": "Zr2NiRuSb2", "space_group": "I-42d", "property": "orbital make-up of the electronic states", "method": {"name": "r²SCAN, with Löwdin's projections of the states", "program": "our DFT code", "known_error": "In our tests on 61 crystals, our DFT code and VASP agreed within 0.05 eV on a centre and 1 point on a share nine times in ten, but another choice of orbitals often changes a share by 10 to 60% of itself, and typically moves a centre by 0.1 eV, or by 0.3 for an early metal's d and 0.7 for a metal's p."}, "notes": ["Our DFT code projects the states on free atoms' orbitals, made orthogonal by Löwdin's method, and our own script averages over energy, so counts and shares are approximate.", "A shell's centre is the mean energy of the middle 80% of its filled states, over all its element's atoms, and its marks are the means around their 10% and 90% points. Its count includes its share of the bonds, so a formally empty shell has one too.", "Energies are from the valence-band top, and states are counted down to −12 eV, or −17 for Zr 4d, Sb 5s and Sb 5p. A shell may have gaps between its marks, so its centre is a mean and needn't be a level. Weight in a distant band can pull a mark far out, and the centre too.", "The shares of the highest filled and the lowest empty state are means over any states that are degenerate with them. Those within 0.3 eV can differ, since a flatter band nearby can outweigh that state.", "The rest of the states lies in shells that aren't named, such as most elements' outer s, or in no orbital, as between the atoms. Most metals' empty p shells aren't projected on, so their neighbours' counts and shares take in part of that weight.", "These states are calculated without spin–orbit coupling, which would split Sb 5p."], "caution": "The crystal's structure or ground state is in some doubt; see the notes after the results.", "values": {"filled_shells": {"Zr 4d": {"electrons_per_atom": 3.1, "centre_eV": -2.12, "lower_mark_eV": -5.6, "upper_mark_eV": -0.4}, "Ni 3d": {"electrons_per_atom": 8.9, "centre_eV": -2.19, "lower_mark_eV": -3.5, "upper_mark_eV": -1.5}, "Ru 4d": {"electrons_per_atom": 7.6, "centre_eV": -2.0, "lower_mark_eV": -4.1, "upper_mark_eV": -0.7}, "Sb 5s": {"electrons_per_atom": 1.5, "centre_eV": -10.01, "lower_mark_eV": -10.6, "upper_mark_eV": -7.3}, "Sb 5p": {"electrons_per_atom": 3.6, "centre_eV": -3.44, "lower_mark_eV": -5.1, "upper_mark_eV": -0.8}}, "shares_within_0.3_eV_of_the_valence_band_top_percent": {"Zr 4d": 50, "Ru 4d": 25, "Sb 5p": 15, "Ni 3d": 3, "the rest": 6}, "shares_within_0.3_eV_of_the_conduction_band_bottom_percent": {"Zr 4d": 52, "Ni 3d": 21, "Ru 4d": 12, "Sb 5p": 11, "the rest": 4}, "shares_of_the_highest_filled_state_percent": {"Zr 4d": 62, "Sb 5p": 16, "Ru 4d": 14, "Ni 3d": 2, "the rest": 6}, "shares_of_the_lowest_empty_state_percent": {"Zr 4d": 49, "Ni 3d": 26, "Ru 4d": 12, "Sb 5p": 10, "the rest": 3}}, "structure": {"cell": {"a": 6.215, "c": 12.415}, "sites": [["Zr", "8d", 0.2473, 0.25, 0.125], ["Ni", "4a", 0, 0, 0], ["Ru", "4b", 0, 0, 0.5], ["Sb", "8d", 0.7535, 0.25, 0.125]], "relaxed_in": "r²SCAN", "starting_structure": "a calculated one from the Open Quantum Materials Database"}, "ground_state": {"method": "r²SCAN", "program": "our DFT code", "energy_above_hull_meV_per_atom": 0, "magnetic_order": "none"}, "notes_on_the_results": {"notes": ["The remaining notes are on the crystal's structure and ground state.", "Without spin–orbit coupling, a narrow gap in r²SCAN of a compound of Sb, Te, Hg or Tl can be too wide as well as too narrow."]}, "run_times": {"this_property": ["Our DFT code, r²SCAN single point with density of states (12 atoms, 6×6×6 k-mesh, 10×10×10 k-mesh for the density of states): 34 s on 16 vCPUs (AMD EPYC)."]}}